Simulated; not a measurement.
{"formula": "Rb3VCl6", "space_group": "C2/c", "property": "refractive index and optical absorption", "method": {"name": "r²SCAN+U+rVV10 by independent particles, moved to HSE06's gap, without excitons, local fields, phonons or spin–orbit coupling", "program": "dft", "known_error": "We have no test on magnets, and in our tests on 54 other crystals with direct gaps over 1.2 eV, it missed the refractive index measured below the gap by 3% on average."}, "notes": ["In a magnet one shift for all transitions is crude, and those within an ion's own shell, which colour many such crystals, are missing.", "The onsets share the error of HSE06's gap. In our tests on 44 magnetic insulators of 3d metals, HSE06 missed the measured gap, mostly an edge of absorption, by 0.7 eV on average, and was usually too wide.", "The remaining notes are on the crystal's structure and ground state.", "In our tests on five chlorides and bromides, the gap in r²SCAN with a U was up to 1.5 eV too narrow.", "r²SCAN+U+rVV10 can choose the wrong magnetic order, or give one to a crystal that really has none."], "caution": "The crystal's structure or ground state is in some doubt; see the notes after the results.", "structure": {"cell": {"a": 25.002, "b": 7.593, "c": 12.135, "beta": 99.89}, "sites": [["Rb", "8f", 0.0515, 0.2487, 0.9339], ["Rb", "8f", 0.1539, 0.3165, 0.6458], ["Rb", "8f", 0.1617, 0.1885, 0.2991], ["V", "4c", 0.25, 0.25, 0], ["V", "4e", 0, 0.2189, 0.25], ["Cl", "8f", 0.0552, 0.0118, 0.689], ["Cl", "8f", 0.0551, 0.4443, 0.1847], ["Cl", "8f", 0.0563, 0.2244, 0.4285], ["Cl", "8f", 0.1758, 0.4404, 0.9226], ["Cl", "8f", 0.1825, 0.0441, 0.035], ["Cl", "8f", 0.2499, 0.1176, 0.82]], "relaxed_in": "r²SCAN+U+rVV10 (U = 1 eV on V)", "starting_structure": "a calculated one from the Materials Cloud three-dimensional crystals database, as copied in the data set Massive Atomic Diversity"}, "values": {"refractive_index_at_long_wavelengths": 1.69, "electronic_permittivity": 2.85, "refractive_index_at_589_nm": 1.72, "refractive_index_at_589_nm_by_polarisation": {"along b": 1.71, "at 37° from c": 1.72, "at 47° from a": 1.73}, "birefringence_at_long_wavelengths": 0.011, "birefringence_at_589_nm": 0.014, "abbe_number": 31, "onset_of_direct_absorption_at_1_per_μm_eV": 3.16, "onset_above_band_gap_eV": 0.12, "onset_of_direct_absorption_at_10_per_μm_eV": 4.78, "direct_absorption_at_589_nm_per_μm": 0, "efficiency_of_an_ideal_solar_cell_0.5_μm_thick_by_direct_absorption_percent": 1.0}, "ground_state": {"method": "r²SCAN+U+rVV10", "program": "dft", "energy_above_hull_meV_per_atom": 0, "magnetic_order": "ferromagnetic", "kind_of_order_is_decided_in_this_method": false}, "notes_on_the_results": {"notes": ["Every transition is moved up by 1.48 eV, which makes the least direct gap 3.05 eV, as in HSE06. That is also its band gap.", "The transition across r²SCAN+U+rVV10's least direct gap, at Γ, is forbidden or nearly so: its Kane energy 2|p|²/m is under 0.01 eV. The first transition at that point whose mean Kane energy is 1 eV or more lies 2.81 eV higher.", "Some polarisation reaches 1 per μm at 3.09 eV, and at 3.18 eV all of them do, a spread of 0.09 eV. The first polarisation lies along c and the last at 17° from a, 61° apart.", "Up to 10 eV, the mean ε₂, smoothed by 0.1 eV, has 5 peaks, of which the lowest in energy and the most prominent are 0.61 at 4.4 eV, 1.9 at 6.1 eV, 2.1 at 7.1 eV and 1.7 at 8.6 eV.", "Sunlight (AM1.5G) offers 1.6 mA/cm² above the band gap of 3.05 eV, of which a film 500 nm thick on a mirror, with no reflection at its front, absorbs 0.4. With only the radiative loss of a perfect absorber with that gap, a film's efficiency would be 1.0%.", "The remaining notes are on the crystal's structure and ground state.", "The magnetic order is undecided, since the lowest states are too close to rank with confidence."]}, "run_times": {"this_property": ["HSE06 single point with band energies (40 atoms, 6 k-points, bands at 4 k-points, spin-polarised): 3.3 min on 32 vCPUs (AMD EPYC).", "r²SCAN+U+rVV10 single point with independent-particle optics (40 atoms, 36 k-points, 388 bands, k·p interpolation between the k-points, spin-polarised): 5.5 min on 16 vCPUs (AMD EPYC).", "r²SCAN+U+rVV10 single point with independent-particle optics (40 atoms, 36 k-points, 1 k-point for the optics, 93 empty bands, spin-polarised): 7.0 min on 16 vCPUs (AMD EPYC).", "Together these used 5.1 vCPU-hours."]}}